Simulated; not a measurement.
{"formula": "BaHfSi3O9", "space_group": "P-6c2", "property": "surface energy and band edges", "of": {"face": "(1 0 -1 1)", "terminations": ["O, with O at 0.29 Å and Si2O3 at 0.45 Å beneath it as cut", "Ba, with 3 O at 0.15 Å beneath it as cut"]}, "method": {"name": "r²SCAN on a slab", "program": "dft"}, "notes": ["The slab's two sides differ, so its energy and stress are their means, and any pair of numbers is in the order of the terminations.", "The slab is bare and stoichiometric. A learned potential (PET-OMat) chose its cut.", "The values leave out spin–orbit coupling.", "The remaining notes are on the crystal's structure and ground state.", "The gap in r²SCAN is typically 20 to 30% too narrow, by our tests."], "caution": "Some of these results are doubtful; see the notes after them.", "values": {"mean_surface_energy_J_per_m2": null, "ionisation_energy_eV": null, "electron_affinity_eV": null}, "structure": {"cell": {"a": 6.772, "c": 10.021}, "sites": [["Ba", "2a", 0, 0, 0], ["Hf", "2c", "1/3", "2/3", 0], ["Si", "6k", 0.4443, 0.0529, 0.25], ["O", "6k", 0.4202, 0.2827, 0.25], ["O", "12l", 0.0869, 0.4081, 0.1165]], "relaxed_in": "r²SCAN", "starting_structure": "a calculated one from the Materials Project", "slab": {"atoms": 112, "thickness_A": 20.2, "surface_cell": {"a": 6.77, "b": 12.09, "gamma": 73.7}}}, "ground_state": {"method": "r²SCAN", "program": "dft", "energy_above_hull_meV_per_atom": 0, "magnetic_order": "none"}, "notes_on_the_results": {"notes": ["As cut, the slab has an electric field inside, from a polar cut or from charge that passes between its sides, and it wasn't relaxed. Another termination of this face needn't have one. Such a field tilts a slab's levels, and makes its energy depend on its thickness. So its figures are unreliable, and none is given as a value.", "The cut breaks 5.1 Ba–O (2.78 Å), 3.8 Si–O (1.61 to 1.64 Å) and 2.5 Hf–O (2.07 Å) bonds per nm², besides 3.8 Ba–O (3.55 Å) contacts, for the two new faces together."], "on_the_method": {"known_error": "None applies, since it gives no value."}}, "run_times": {"this_property": ["The learned potential PET-OMat, first guess at the structure, which DFT may not use (28 atoms): 8 s on 4 vCPUs (AMD EPYC).", "The learned potential PET-OMat, screening and relaxations of candidate slabs, 6 runs: from 3.0 min (at most 128 atoms, 1 face) to 9.8 min (at most 128 atoms, 9 faces) on 16 vCPUs, summing to 37 min.", "r²SCAN single point, 21 runs: from 26 s (56 atoms, 6 k-points, cell with vacuum) to 16 min (140 atoms, 32 k-points, cell with vacuum) on 16 vCPUs (AMD EPYC), summing to 67 min.", "r²SCAN single point, 7 runs: from 23 s (28 atoms, 30 k-points) to 4.7 min (28 atoms, 576 k-points) on 4 vCPUs, summing to 10 min.", "r²SCAN relaxation in a fixed cell, 7 runs (cell with vacuum): from 75 s (112 atoms, 4 k-points, 8 steps) to 5.0 min (168 atoms, 8 k-points, 7 steps) on 16 vCPUs (AMD EPYC), summing to 21 min.", "r²SCAN single point with band energies, 3 runs (cell with vacuum): from 4.2 min (84 atoms, 48 k-points, bands at 14 k-points) to 8.1 min (168 atoms, 15 k-points, bands at 14 k-points) on 16 vCPUs (AMD EPYC), summing to 17 min.", "r²SCAN single point with band energies (28 atoms, 18 k-points, bands at 1 k-point): 13 s on 4 vCPUs (AMD EPYC).", "HSE06 single point with band energies (28 atoms, 18 k-points, bands at 1 k-point): 29 s on 16 vCPUs (AMD EPYC).", "HSE06 single point (56 atoms, 6 k-points, cell with vacuum): 33 min on 16 vCPUs (AMD EPYC).", "HSE06 single point, 2 runs (112 atoms, cell with vacuum): 43 min (4 k-points) and 2.6 h (6 k-points) on 32 vCPUs (AMD EPYC).", "Together these used 153 vCPU-hours.", "These runs were for 7 cuts of its faces together."]}}